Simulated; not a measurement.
{"formula": "Y2ScAu3", "space_group": "P4/mmm", "property": "Mössbauer parameters", "of": {"nucleus": "197Au"}, "method": {"name": "r²SCAN", "program": "dft", "known_error": "Those of linear gold(I) were 11 to 38% too small, and those of square-planar gold(III) up to 1.9 mm/s off, most of all where the measured one is near zero."}, "notes": ["Spin–orbit coupling is left out, which can move the gradients at and beside Au. In our tests it moved some heavy elements' by next to nothing, and Bi's in Bi₂Se₃ by over half.", "The line was fitted to shifts from −1.47 to +2.45 mm/s, so one outside that range may be further off."], "caution": "Some of these results are doubtful; see the notes after them.", "values": {"sites": {"Au1": {"isomer_shift_mm_per_s": null, "quadrupole_splitting_mm_per_s": 0.29, "Vzz_1e21_V_per_m2": 2.77, "asymmetry": 0, "Vzz_axis": "along c"}, "Au2": {"isomer_shift_mm_per_s": null, "quadrupole_splitting_mm_per_s": -0.48, "Vzz_1e21_V_per_m2": -4.5, "asymmetry": 0, "Vzz_axis": "along c (towards a neighbouring Au)"}}}, "structure": {"cell": {"a": 3.517, "c": 10.558}, "sites": [["Y", "2g", 0, 0, 0.3269], ["Sc", "1a", 0, 0, 0], ["Au", "1d", 0.5, 0.5, 0.5], ["Au", "2h", 0.5, 0.5, 0.1482]], "relaxed_in": "r²SCAN", "starting_structure": "a calculated one from the Alexandria database"}, "ground_state": {"method": "r²SCAN", "program": "dft", "energy_above_hull_meV_per_atom": 38, "magnetic_order": "none"}, "notes_on_the_results": {"notes": ["The parameters are for atoms at rest. Velocities are for the γ ray of 77.3 keV. The splitting has the sign of eQVzz, for the ground level's tabulated quadrupole moment Q of +547 mb (Stone, IAEA, INDC(NDS)-0833, 2021). A site's number counts its element's sites in the structure's order.", "At Au1 the isomer shift comes out as +6.20 mm/s.", "At Au1, a coarser mesh of k-points changes the quadrupole splitting by 0.02 mm/s.", "At Au2 the isomer shift comes out as +5.61 mm/s.", "By Löwdin's projections in the DFT code, Au1's d orbitals hold 9.60 electrons, and dxy + dx²−y² − (dxz + dyz)/2 − dz² is +0.01, with z along the axis of Vzz; Au2's d orbitals hold 9.60 electrons, and dxy + dx²−y² − (dxz + dyz)/2 − dz² is 0.00, with z along the axis of Vzz. These counts move charge from anions to cations, so they compare only between sites with like neighbours, and to about 0.03 electron. A positive imbalance makes Vzz more positive, but uneven p orbitals, which aren't counted, often outweigh it.", "The isomer shift is against a source in Pt, from the density at the nucleus by a straight line that is fitted to the measured shifts of 12 sites. It misses those by nearly a fifth of their range, so the shift isn't given as a value."]}, "run_times": {"this_property": ["r²SCAN single point with electric field gradients (6 atoms, 3,240 k-points): 54 s on 4 vCPUs (Intel Xeon).", "r²SCAN single point with electric field gradients on a coarser k-mesh as a check (6 atoms, 1,352 k-points): 33 s on 4 vCPUs (Intel Xeon).", "r²SCAN single point (6 atoms, 726 k-points): 20 s on 4 vCPUs (AMD EPYC).", "Together these used 7.1 vCPU-minutes."]}}